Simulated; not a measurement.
{"formula": "HfTi4N6", "space_group": "Cmcm", "property": "plasma frequency and Fermi velocity", "method": {"name": "r²SCAN", "program": "The DFT code and BoltzTraP2 26.3.1", "known_error": "In our tests on 28 metals, its plasma frequencies missed the measured ones by 13% in the median and were mostly too high, most of all in the magnets Fe and FeSn, at 1.7 and 2.6 times the measured."}, "notes": ["BoltzTraP2 interpolated the bands from 1251 irreducible k-points. The sums over the Fermi surface are at 300 K, without spin–orbit coupling. The plasma frequency is Drude's, unscreened. All electrons are taken to have one mean free path λ, which isn't calculated. Correlations that make electrons heavier are left out."], "structure": {"cell": {"a": 2.962, "b": 9.829, "c": 15.168}, "sites": [["Hf", "4c", 0, 0.1491, 0.25], ["Ti", "8f", 0, 0.103, 0.6335], ["Ti", "8f", 0, 0.3654, 0.5459], ["N", "4a", 0, 0, 0], ["N", "4c", 0, 0.8091, 0.25], ["N", "8f", 0, 0.2691, 0.0852], ["N", "8f", 0, 0.4592, 0.6634]], "relaxed_in": "r²SCAN", "starting_structure": "a calculated one from the Alexandria database"}, "values": {"plasma_frequency_eV": 3.14, "rms_fermi_velocity_1e5_m_per_s": 3.33, "resistivity_times_mean_free_path_1e-16_ohm_m2": 18.3, "lowest_plasma_frequency_eV": 1.61, "highest_plasma_frequency_eV": 4.22, "resistivity_times_mean_free_path_along_best_axis_1e-16_ohm_m2": 11.4, "resistivity_times_mean_free_path_along_worst_axis_1e-16_ohm_m2": 52.1}, "ground_state": {"method": "r²SCAN", "program": "dft", "energy_above_hull_meV_per_atom": 11, "magnetic_order": "none"}, "notes_on_the_results": {"notes": ["The plasma frequency is 4.22 eV along a, 3.04 along b and 1.61 along c, with a root mean square of 3.14.", "The resistivity times λ is 11.4 × 10⁻¹⁶ Ω m² along a, 17.6 along b and 52.1 along c, with a harmonic mean of 18.3."]}, "run_times": {"this_property": ["r²SCAN single point with band energies, 8 runs (22 atoms, 216 k-points): from 12 s (bands at 88 k-points) to 38 s (bands at 626 k-points) on 16 vCPUs (AMD EPYC), summing to 3.5 min.", "BoltzTraP2, band interpolation and Boltzmann transport, 4 runs (22 atoms, 6 bands): from 3 s (88 irreducible k-points) to 9 s (1,251 irreducible k-points) on 4 vCPUs (AMD EPYC), summing to 19 s.", "Together these used 57 vCPU-minutes."]}}